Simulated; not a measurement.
{"formula": "Ce3Y2ThS6", "space_group": "C2/m", "property": "plasma frequency and Fermi velocity", "method": {"name": "r²SCAN", "program": "The DFT code and BoltzTraP2 26.3.1", "known_error": "In our tests on 28 metals, its plasma frequencies missed the measured ones by 13% in the median and were mostly too high, most of all in the magnets Fe and FeSn, at 1.7 and 2.6 times the measured."}, "notes": ["BoltzTraP2 interpolated the bands from 12920 irreducible k-points. The sums over the Fermi surface are at 300 K, without spin–orbit coupling, averaged over magnetic domains. The plasma frequency is Drude's, unscreened. All electrons are taken to have one mean free path λ, which isn't calculated. Correlations that make electrons heavier are left out.", "These are the figures of the magnetic order that is given, and can change much with that order.", "Where Ce's 4f states lie at the Fermi level, their correlation can make the real velocity and plasma frequency far lower.", "The remaining notes are on the crystal's structure and ground state.", "r²SCAN leaves the 4f electron of trivalent Ce at the Fermi level, which can make an insulator a metal. A partly filled 4f shell has several states in r²SCAN, and a calculation can end in one that is up to 0.1 eV per atom above the lowest.", "r²SCAN can give a metal moments that are too large, or that the real one lacks, and can choose the wrong order."], "caution": "Some of these results are doubtful; see the notes after them.", "values": {"plasma_frequency_eV": 3.07, "rms_fermi_velocity_1e5_m_per_s": 3.56, "resistivity_times_mean_free_path_1e-16_ohm_m2": 20.3, "lowest_plasma_frequency_eV": 2.94, "highest_plasma_frequency_eV": 3.21, "resistivity_times_mean_free_path_along_best_axis_1e-16_ohm_m2": 18.3, "resistivity_times_mean_free_path_along_worst_axis_1e-16_ohm_m2": 21.8}, "structure": {"cell": {"a": 17.542, "b": 4.001, "c": 8.1, "beta": 103.14}, "sites": [["Ce", "2a", 0, 0, 0], ["Ce", "4i", 0.3368, 0, 0.6672], ["Y", "4i", 0.3338, 0, 0.1668], ["Th", "2c", 0, 0, 0.5], ["S", "4i", 0.1708, 0, 0.075], ["S", "4i", 0.1685, 0, 0.5967], ["S", "4i", 0.4945, 0, 0.2473]], "relaxed_in": "r²SCAN", "starting_structure": "a calculated one from the Alexandria database"}, "ground_state": {"method": "r²SCAN", "program": "dft", "energy_above_hull_meV_per_atom": 8, "magnetic_order": "antiferromagnetic", "kind_of_order_is_decided_in_this_method": false}, "notes_on_the_results": {"notes": ["The plasma frequency is 3.21 eV at 27° from the normal to the ab plane, 3.07 along b and 2.94 at 5° from [10−1], with a root mean square of 3.07. On their own k-mesh, these sums have 0.66 states per eV and atom at the Fermi level.", "The resistivity times λ is 18.3 × 10⁻¹⁶ Ω m² at 23° from the normal to the ab plane, 21.2 along b and 21.8 along [10−1], with a harmonic mean of 20.3.", "These figures aren't quite converged: between the two densest k-meshes that were used, the lowest, the middle and the highest plasma frequency differ by 0.10, 0.13 and 0.10 eV, and their root mean square by 4%.", "The remaining notes are on the crystal's structure and ground state.", "The magnetic order is undecided, since the lowest states are too close to rank with confidence."]}, "run_times": {"this_property": ["r²SCAN single point with band energies, 40 runs (24 atoms, 144 k-points, spin-polarised): from 2.8 min (bands at 320 k-points) to 27 min (bands at 615 k-points) on 16 vCPUs, summing to 4.1 h.", "BoltzTraP2, band interpolation and Boltzmann transport, 4 runs (24 atoms, 28 bands): from 7 s (76 irreducible k-points) to 21 s (1,622 irreducible k-points) on 4 vCPUs (AMD EPYC), summing to 47 s.", "BoltzTraP2, band interpolation and Boltzmann transport, 2 runs (24 atoms, 28 bands): 66 s (4,589 irreducible k-points) and 8.0 min (12,920 irreducible k-points) on 32 vCPUs.", "Together these used 71 vCPU-hours."]}}